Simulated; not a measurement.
{"formula": "C12H17NO4", "space_group": "P-1", "property": "Bader charges", "method": {"name": "r²SCAN+rVV10, with Bader's analysis of the density", "program": "our DFT code", "known_error": "In our tests on over 100 crystals, our DFT code's and VASP's mean charges of an element differed by 0.01 e in the median, and by about 0.3 e at most, in perchlorates, where our DFT code's match a calculation with all the electrons."}, "notes": ["Sites are numbered by element in the order of the structure's list, and are given only where an element's atoms differ by 0.05 e or more.", "A Bader charge is not an oxidation state: in a salt it's usually smaller, and in an alloy it also counts how the atoms share the space.", "Our own script averages the atoms' charges, and gives any maximum of the density on a bond between two like atoms of a non-metal or metalloid to those atoms.", "The remaining notes are on the crystal's structure and ground state.", "In a crystal of molecules, the gap in r²SCAN+rVV10 was typically 35 to 45% narrower than by G₀W₀ in our tests."], "structure": {"cell": {"a": 5.345, "b": 9.916, "c": 11.035, "alpha": 94.27, "beta": 104.73, "gamma": 98.3}, "sites": [["C", "2i", 0.0993, 0.2761, 0.4012], ["C", "2i", 0.0937, -0.0004, 0.6967], ["C", "2i", 0.1067, 0.0765, 0.2636], ["C", "2i", 0.1003, 0.8014, 0.5601], ["C", "2i", 0.1187, 0.8853, 0.1223], ["C", "2i", 0.2035, 0.2142, 0.3141], ["C", "2i", 0.1896, 0.6987, 0.9772], ["C", "2i", 0.1951, 0.9383, 0.6076], ["C", "2i", 0.2645, 0.5045, 0.8361], ["C", "2i", 0.279, 0.8478, 0.0346], ["C", "2i", 0.3391, 0.6566, 0.8843], ["C", "2i", 0.4109, 0.4602, 0.7435], ["H", "2i", -0.0209, 0.6812, 0.929], ["H", "2i", 0.0889, 0.124, 0.9288], ["H", "2i", 0.0533, 0.4785, 0.7907], ["H", "2i", 0.1694, 0.3824, 0.4399], ["H", "2i", 0.1677, 0.1064, 0.7323], ["H", "2i", 0.1352, 0.8189, 0.1979], ["H", "2i", 0.2142, 0.6323, 0.053], ["H", "2i", 0.2634, 0.9156, 0.9602], ["H", "2i", 0.3051, 0.444, 0.9159], ["H", "2i", 0.3025, 0.7187, 0.8055], ["H", "2i", 0.3601, 0.2701, 0.2826], ["H", "2i", 0.3489, 0.9956, 0.5755], ["H", "2i", 0.3506, 0.5072, 0.6558], ["H", "2i", 0.3767, 0.5051, 0.2166], ["H", "2i", 0.4648, 0.2847, 0.6678], ["H", "2i", 0.4855, 0.8628, 0.0878], ["H", "2i", 0.4495, 0.3183, 0.0697], ["O", "2i", 0.1741, 0.6135, 0.4476], ["O", "2i", 0.2158, 0.0258, 0.1772], ["O", "2i", 0.3544, 0.3147, 0.7187], ["O", "2i", 0.3502, 0.8151, 0.4189], ["N", "2i", 0.2127, 0.739, 0.4702]], "relaxed_in": "r²SCAN+rVV10", "starting_structure": "a measured one from the Crystallography Open Database"}, "values": {"mean_charges_e": {"C": 0.16, "H": 0.07, "O": -0.84, "N": 0.3}, "charges_of_unlike_sites_e": {"C1": 0.01, "C2": -0.01, "C3": 0.56, "C4": 0.27, "C5": 0.43, "C6": 0.0, "C7": 0.03, "C8": 0.01, "C9": 0.03, "C10": 0.04, "C11": 0.03, "C12": 0.52, "H1": -0.01, "H2": 0.03, "H3": 0.01, "H4": 0.13, "H5": 0.12, "H6": 0.06, "H7": 0.0, "H8": 0.01, "H9": 0.0, "H10": 0.0, "H11": 0.07, "H12": 0.13, "H13": 0.01, "H14": -0.01, "H15": 0.61, "H16": 0.01, "H17": -0.02, "O1": -0.5, "O2": -1.15, "O3": -1.18, "O4": -0.55}, "mean_basin_volumes_Å3": {"C": 8.9, "H": 6.0, "O": 15.4, "N": 7.1}}, "ground_state": {"method": "r²SCAN+rVV10", "program": "our DFT code", "energy_above_hull_meV_per_atom": 251, "magnetic_order": "none"}, "notes_on_the_results": {"notes": ["The remaining notes are on the crystal's structure and ground state.", "Its volume ends 7% smaller than in the measured structure from which it began. The calculation leaves out thermal and zero-point expansion."]}, "run_times": {"this_property": ["Our DFT code, r²SCAN+rVV10 single point with Bader charges (68 atoms, 84 k-points): 44 s on 16 vCPUs (AMD EPYC)."]}}